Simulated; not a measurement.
{"formula": "RbZn2(BO3)Cl2", "space_group": "R32", "property": "point defect", "of": {"defect": "F on O's site"}, "method": {"name": "HSE06 supercell at one k-point, with the atoms held where r²SCAN left them after a search in PBEsol, and corrected for its size", "program": "VASP 6.6.1, with our DFT code for the band gap and the permittivities, and pydefect 0.10.1 for the correction"}, "notes": ["Charges from +1 to −1 were calculated, in a supercell of 54 atoms whose images lie 9.9 Å apart. There, at one mean-value k-point, away from Γ, VASP relaxed eleven defect structures with PBEsol, and then, with r²SCAN, the best at each charge that the defect held. A relaxation stops, often at its first step in the second functional, once it is predicted to gain under 4 meV more in the first or 8 meV in the second, and that gain is counted. One that runs out of steps may have up to 50 meV left. The size correction (after Kumagai and Oba) uses a static permittivity of 4.5 to 5.2 by axis.", "The remaining notes are on the crystal's structure and ground state.", "The gap in r²SCAN is typically 20 to 30% too narrow, by our tests."], "caution": "Some of these results are doubtful; see the notes after them.", "structure": {"cell": {"a": 4.972, "c": 27.379}, "sites": [["Rb", "3a", 0, 0, 0], ["Zn", "6c", 0, 0, 0.1926], ["B", "3b", 0, 0, 0.5], ["O", "9e", 0.7236, 0, 0.5], ["Cl", "6c", 0, 0, 0.275]], "relaxed_in": "r²SCAN", "starting_structure": "a calculated one from the Open Quantum Materials Database"}, "values": {"host_band_gap_eV": 5.61, "stable_charges": [1, -1], "transition_levels": [{"charges": "+1/-1", "above_valence_band_eV": 4.11, "below_conduction_band_eV": 1.5}]}, "ground_state": {"method": "r²SCAN", "program": "our DFT code", "energy_above_hull_meV_per_atom": 0, "magnetic_order": "none"}, "notes_on_the_results": {"notes": ["VASP then ran HSE06 on three of the defect's structures and on the perfect cell, with the atoms held. Those are the states that were stable in r²SCAN or might become so, and the hybrid hasn't tested any other charge. The valence-band top is the perfect cell's highest level, moved by r²SCAN's step from its k-point to the true top, and the gap of 5.6 eV is HSE06's by our DFT code.", "As the Fermi level rises through the gap, the defect's charge goes from +1 to −1. (+1/−1) lies 4.11 eV above the valence-band top and 1.50 eV below the conduction-band bottom. It takes more than one electron at once (negative U), and there the charge 0 lies 0.39 eV higher.", "Counting from the valence-band top, the study from r²SCAN's energies, in the same gap, has (+1/−1) at 3.96 eV.", "At a charge of +1, it has 1 B at 1.44 Å, where O had 1 B at 1.37 Å and 2 Zn at 1.95 Å (of which 2 Zn are now 2.27 Å away). At a charge of −1, it has 1 B at 1.38 Å, where O had 1 B at 1.37 Å and 2 Zn at 1.95 Å (of which 2 Zn are now 3.14 to 3.55 Å away), and lies 2.5 Å off the site, and one B atom has moved 0.9 Å away from the defect's site.", "At a charge of −1 it has moved so far that it is really an interstitial beside a vacancy. Only the nearest neighbours are listed, so longer bonds may be left out.", "HSE06 often makes so wide a gap too narrow, by a few tenths of an eV or, in the widest, by over 2 eV, so levels may lie further from one edge or both than is given, and one just inside the true gap may be missed."], "on_the_method": {"known_error": "Twenty donors' levels were 0.13 eV from measured ones on average, but the eight deeper than 0.1 eV were 0.3 off and the worst 1.2."}}, "run_times": {"this_property": ["Our DFT code, r²SCAN single point (9 atoms, 49 k-points): 8 s on 4 vCPUs (AMD EPYC).", "Our DFT code, HSE06 single point with band energies (9 atoms, 32 k-points, bands at 1 k-point): 23 s on 16 vCPUs (AMD EPYC).", "Our DFT code, r²SCAN single point with band energies (9 atoms, 108 k-points, bands at 4 k-points): 10 s on 4 vCPUs (AMD EPYC).", "Our DFT code, r²SCAN DFPT Γ-point phonons, permittivity and Born charges with their ground state (9 atoms, 49 k-points, further k-points of its own for the field's response): 23 s on 16 vCPUs (AMD EPYC).", "pydefect, finite-size charge corrections, 12 runs: 2 to 3 s each on 4 vCPUs (AMD EPYC), summing to 28 s.", "Its runs, timed or not, include those on the perfect crystal, and the semilocal search for the defect's structures."]}}